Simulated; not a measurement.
{"material": "amorphous B₀.₆Ta₀.₄O₁.₉ on 4H-SiC", "family": "amorphous insulators on GaN and silicon carbide", "design": {"channel": "4H-SiC", "host": "B", "guest": "Ta", "share": 0.4, "nitrogen": 0}, "what": "one periodic stack of amorphous B₀.₆Ta₀.₄O₁.₉ and 4H-SiC(0001), with two interfaces", "formula": "Ta15B23C120H24O84Si120", "method": "Quenched from the melt with the learned potential PET-MAD, and partly relaxed in r²SCAN with the channel's inner planes held. The barriers use this stack's line-up, HSE06 edges for the channel, and dielectric-dependent PBE0 edges for the vibrating glass. The channel is two mirrored halves, whose backs are capped with hydrogen and face each other across a gap.", "check_against_measurements": {"summary": "Barriers for holes were compared with 18 photoemission values from three groups, mostly of simple oxides on GaN. A change of insulator within one group's values was 0.63 eV off, against 1.03 eV for predicting no change, but among the metal oxides alone it was hardly better than predicting no change. Barriers for electrons failed the same check (1.6 eV off, no better than no change), and oxynitrides, the interface's own dipole and the other properties are unchecked.", "properties": {"barrier for holes": {"bar": "missed, with an error in a change of 0.63 eV, where 0.5 was allowed and predicting no change gives 1.03", "least_change_taken_as_resolved": "0.65 eV"}}, "failed": {"barrier for electrons": "an error in a change of 1.63 eV, against a bar of 0.50 and 1.60 for predicting no change"}}, "caveats": ["The hybrid's gaps of these glasses can miss those of real films by about 2 eV either way. Silica's is 9.9 eV against a measured 8.9 (Afanas'ev and Stesmans, 2000), and MgO's barriers on GaN are 2.3 eV for holes and 0.1 for electrons, against a measured 1.2 and 2.8 (Supardan and colleagues, 2019)."], "caution": "Some of these results are doubtful; see the notes after them.", "quench_ps": 13.8, "barriers_ev": {"electrons": 1.078, "holes": 2.554}, "r2scan_gap_at_one_k_point_ev": 2.937, "largest_force_left_ev_angstrom": 0.118, "structure_from_learned_potential": {"lattice_angstrom": [[9.228, 5.328, 0.0], [-9.228, 5.328, 0.0], [0.0, 0.0, 46.314]], "sites_fractional": [["Si", 0.9978, 0.5001, 0.5907], ["Si", 0.1657, 0.8334, 0.5905], ["Si", 0.0037, 0.0037, 0.5902], ["Si", 0.1623, 0.3318, 0.5906], ["Si", 0.3334, 0.6639, 0.5963], ["Si", 0.3276, 0.1679, 0.5897], ["Si", 0.504, 0.5047, 0.5921], ["Si", 0.6696, 0.8445, 0.5929], ["Si", 0.4858, 0.9963, 0.5936], ["Si", 0.6679, 0.3292, 0.5919], ["Si", 0.8263, 0.6638, 0.5916], ["Si", 0.8314, 0.1658, 0.5884], ["C", 0.1686, 0.6659, 0.5794], ["C", 0.329, 0.0013, 0.577], ["C", 0.1651, 0.1695, 0.5758], ["C", 0.3338, 0.5005, 0.5799], ["C", 0.4961, 0.8333, 0.5806], ["C", 0.5012, 0.3347, 0.5793], ["C", 0.6657, 0.6734, 0.5783], ["C", 0.8358, 0.0009, 0.5772], ["C", 0.6581, 0.1596, 0.578], ["C", 0.8308, 0.4995, 0.5777], ["C", 0.9964, 0.8304, 0.5788], ["C", 0.9989, 0.3353, 0.5766], ["Si", 0.1678, 0.6663, 0.5379], ["Si", 0.3332, 0.0003, 0.5369], ["Si", 0.1663, 0.1673, 0.5363], ["Si", 0.3338, 0.5008, 0.5381], ["Si", 0.4988, 0.833, 0.5386], ["Si", 0.5006, 0.3338, 0.5378], ["Si", 0.6664, 0.6684, 0.5376], ["Si", 0.8336, 0.9995, 0.5369], ["Si", 0.6639, 0.1647, 0.5374], ["Si", 0.8328, 0.4998, 0.5372], ["Si", 0.999, 0.8323, 0.5375], ["Si", 0.0001, 0.3339, 0.5366], ["C", 0.1667, 0.5, 0.5239], ["C", 0.3333, 0.8333, 0.5239], ["C", 0.1667, 1.0, 0.5239], ["C", 0.3333, 0.3333, 0.5239], ["C", 0.5, 0.6667, 0.5239], ["C", 0.5, 0.1667, 0.5239], ["C", 0.6667, 0.5, 0.5239], ["C", 0.8333, 0.8333, 0.5239], ["C", 0.6667, 1.0, 0.5239], ["C", 0.8333, 0.3333, 0.5239], ["C", 0.0, 0.6667, 0.5239], ["C", 0.0, 0.1667, 0.5239], ["Si", 0.1667, 0.5, 0.483], ["Si", 0.3333, 0.8333, 0.483], ["Si", 0.1667, 1.0, 0.483], ["Si", 0.3333, 0.3333, 0.483], ["Si", 0.5, 0.6667, 0.483], ["Si", 0.5, 0.1667, 0.483], ["Si", 0.6667, 0.5, 0.483], ["Si", 0.8333, 0.8333, 0.483], ["Si", 0.6667, 1.0, 0.483], ["Si", 0.8333, 0.3333, 0.483], ["Si", 0.0, 0.6667, 0.483], ["Si", 0.0, 0.1667, 0.483], ["C", 0.1667, 0.6667, 0.4694], ["C", 0.3333, 0.0, 0.4694], ["C", 0.1667, 0.1667, 0.4694], ["C", 0.3333, 0.5, 0.4694], ["C", 0.5, 0.8333, 0.4694], ["C", 0.5, 0.3333, 0.4694], ["C", 0.6667, 0.6667, 0.4694], ["C", 0.8333, 0.0, 0.4694], ["C", 0.6667, 0.1667, 0.4694], ["C", 0.8333, 0.5, 0.4694], ["C", 0.0, 0.8333, 0.4694], ["C", 0.0, 0.3333, 0.4694], ["Si", 0.1667, 0.6667, 0.4286], ["Si", 0.3333, 0.0, 0.4286], ["Si", 0.1667, 0.1667, 0.4286], ["Si", 0.3333, 0.5, 0.4286], ["Si", 0.5, 0.8333, 0.4286], ["Si", 0.5, 0.3333, 0.4286], ["Si", 0.6667, 0.6667, 0.4286], ["Si", 0.8333, 0.0, 0.4286], ["Si", 0.6667, 0.1667, 0.4286], ["Si", 0.8333, 0.5, 0.4286], ["Si", 0.0, 0.8333, 0.4286], ["Si", 0.0, 0.3333, 0.4286], ["C", 1.0, 0.5, 0.4151], ["C", 0.1667, 0.8333, 0.4151], ["C", 0.0, 0.0, 0.4151], ["C", 0.1667, 0.3333, 0.4151], ["C", 0.3333, 0.6667, 0.4151], ["C", 0.3333, 0.1667, 0.4151], ["C", 0.5, 0.5, 0.4151], ["C", 0.6667, 0.8333, 0.4151], ["C", 0.5, 1.0, 0.4151], ["C", 0.6667, 0.3333, 0.4151], ["C", 0.8333, 0.6667, 0.4151], ["C", 0.8333, 0.1667, 0.4151], ["Si", 1.0, 0.5, 0.3742], ["Si", 0.1667, 0.8333, 0.3742], ["Si", 0.0, 0.0, 0.3742], ["Si", 0.1667, 0.3333, 0.3742], ["Si", 0.3333, 0.6667, 0.3742], ["Si", 0.3333, 0.1667, 0.3742], ["Si", 0.5, 0.5, 0.3742], ["Si", 0.6667, 0.8333, 0.3742], ["Si", 0.5, 1.0, 0.3742], ["Si", 0.6667, 0.3333, 0.3742], ["Si", 0.8333, 0.6667, 0.3742], ["Si", 0.8333, 0.1667, 0.3742], ["C", 0.1667, 0.6667, 0.3606], ["C", 0.3333, 0.0, 0.3606], ["C", 0.1667, 0.1667, 0.3606], ["C", 0.3333, 0.5, 0.3606], ["C", 0.5, 0.8333, 0.3606], ["C", 0.5, 0.3333, 0.3606], ["C", 0.6667, 0.6667, 0.3606], ["C", 0.8333, 0.0, 0.3606], ["C", 0.6667, 0.1667, 0.3606], ["C", 0.8333, 0.5, 0.3606], ["C", 0.0, 0.8333, 0.3606], ["C", 0.0, 0.3333, 0.3606], ["H", 0.1667, 0.6667, 0.3375], ["H", 0.3333, 0.0, 0.3375], ["H", 0.1667, 0.1667, 0.3375], ["H", 0.3333, 0.5, 0.3375], ["H", 0.5, 0.8333, 0.3375], ["H", 0.5, 0.3333, 0.3375], ["H", 0.6667, 0.6667, 0.3375], ["H", 0.8333, 0.0, 0.3375], ["H", 0.6667, 0.1667, 0.3375], ["H", 0.8333, 0.5, 0.3375], ["H", 0.0, 0.8333, 0.3375], ["H", 0.0, 0.3333, 0.3375], ["Si", 0.9938, 0.4982, 0.0006], ["Si", 0.1636, 0.8366, 0.9987], ["Si", 0.0021, 0.0043, 0.001], ["Si", 0.1694, 0.3363, 0.0001], ["Si", 0.3332, 0.6708, 0.9975], ["Si", 0.3357, 0.17, 0.0011], ["Si", 0.4982, 0.5, 0.001], ["Si", 0.6686, 0.8309, 0.0004], ["Si", 0.5026, 0.0064, 0.0001], ["Si", 0.6717, 0.337, 1.0], ["Si", 0.8286, 0.6691, 0.0016], ["Si", 0.8382, 0.167, 0.9992], ["C", 0.1651, 0.6684, 0.0115], ["C", 0.3323, 0.0004, 0.0135], ["C", 0.1695, 0.1703, 0.0144], ["C", 0.333, 0.5048, 0.0132], ["C", 0.5012, 0.8361, 0.0118], ["C", 0.5039, 0.3352, 0.0139], ["C", 0.663, 0.6655, 0.0153], ["C", 0.8328, 0.9997, 0.0139], ["C", 0.6716, 0.1703, 0.0132], ["C", 0.832, 0.5036, 0.0144], ["C", 0.9989, 0.835, 0.0136], ["C", 0.0017, 0.335, 0.0135], ["Si", 0.1667, 0.667, 0.0535], ["Si", 0.3327, 0.9997, 0.0542], ["Si", 0.1672, 0.1674, 0.0547], ["Si", 0.333, 0.5013, 0.0541], ["Si", 0.5, 0.8335, 0.0536], ["Si", 0.5011, 0.3338, 0.0545], ["Si", 0.6658, 0.6663, 0.0551], ["Si", 0.833, 1.0, 0.0544], ["Si", 0.6678, 0.1674, 0.0541], ["Si", 0.8327, 0.5004, 0.0548], ["Si", 0.0001, 0.8337, 0.0544], ["Si", 0.0004, 0.3334, 0.0542], ["C", 0.1667, 0.5, 0.0678], ["C", 0.3333, 0.8333, 0.0678], ["C", 0.1667, 1.0, 0.0678], ["C", 0.3333, 0.3333, 0.0678], ["C", 0.5, 0.6667, 0.0678], ["C", 0.5, 0.1667, 0.0678], ["C", 0.6667, 0.5, 0.0678], ["C", 0.8333, 0.8333, 0.0678], ["C", 0.6667, 1.0, 0.0678], ["C", 0.8333, 0.3333, 0.0678], ["C", 0.0, 0.6667, 0.0678], ["C", 0.0, 0.1667, 0.0678], ["Si", 0.1667, 0.5, 0.1087], ["Si", 0.3333, 0.8333, 0.1087], ["Si", 0.1667, 1.0, 0.1087], ["Si", 0.3333, 0.3333, 0.1087], ["Si", 0.5, 0.6667, 0.1087], ["Si", 0.5, 0.1667, 0.1087], ["Si", 0.6667, 0.5, 0.1087], ["Si", 0.8333, 0.8333, 0.1087], ["Si", 0.6667, 1.0, 0.1087], ["Si", 0.8333, 0.3333, 0.1087], ["Si", 0.0, 0.6667, 0.1087], ["Si", 0.0, 0.1667, 0.1087], ["C", 0.1667, 0.6667, 0.1223], ["C", 0.3333, 0.0, 0.1223], ["C", 0.1667, 0.1667, 0.1223], ["C", 0.3333, 0.5, 0.1223], ["C", 0.5, 0.8333, 0.1223], ["C", 0.5, 0.3333, 0.1223], ["C", 0.6667, 0.6667, 0.1223], ["C", 0.8333, 0.0, 0.1223], ["C", 0.6667, 0.1667, 0.1223], ["C", 0.8333, 0.5, 0.1223], ["C", 0.0, 0.8333, 0.1223], ["C", 0.0, 0.3333, 0.1223], ["Si", 0.1667, 0.6667, 0.1631], ["Si", 0.3333, 0.0, 0.1631], ["Si", 0.1667, 0.1667, 0.1631], ["Si", 0.3333, 0.5, 0.1631], ["Si", 0.5, 0.8333, 0.1631], ["Si", 0.5, 0.3333, 0.1631], ["Si", 0.6667, 0.6667, 0.1631], ["Si", 0.8333, 0.0, 0.1631], ["Si", 0.6667, 0.1667, 0.1631], ["Si", 0.8333, 0.5, 0.1631], ["Si", 0.0, 0.8333, 0.1631], ["Si", 0.0, 0.3333, 0.1631], ["C", 1.0, 0.5, 0.1766], ["C", 0.1667, 0.8333, 0.1766], ["C", 0.0, 0.0, 0.1766], ["C", 0.1667, 0.3333, 0.1766], ["C", 0.3333, 0.6667, 0.1766], ["C", 0.3333, 0.1667, 0.1766], ["C", 0.5, 0.5, 0.1766], ["C", 0.6667, 0.8333, 0.1766], ["C", 0.5, 1.0, 0.1766], ["C", 0.6667, 0.3333, 0.1766], ["C", 0.8333, 0.6667, 0.1766], ["C", 0.8333, 0.1667, 0.1766], ["Si", 1.0, 0.5, 0.2175], ["Si", 0.1667, 0.8333, 0.2175], ["Si", 0.0, 0.0, 0.2175], ["Si", 0.1667, 0.3333, 0.2175], ["Si", 0.3333, 0.6667, 0.2175], ["Si", 0.3333, 0.1667, 0.2175], ["Si", 0.5, 0.5, 0.2175], ["Si", 0.6667, 0.8333, 0.2175], ["Si", 0.5, 1.0, 0.2175], ["Si", 0.6667, 0.3333, 0.2175], ["Si", 0.8333, 0.6667, 0.2175], ["Si", 0.8333, 0.1667, 0.2175], ["C", 0.1667, 0.6667, 0.2311], ["C", 0.3333, 0.0, 0.2311], ["C", 0.1667, 0.1667, 0.2311], ["C", 0.3333, 0.5, 0.2311], ["C", 0.5, 0.8333, 0.2311], ["C", 0.5, 0.3333, 0.2311], ["C", 0.6667, 0.6667, 0.2311], ["C", 0.8333, 0.0, 0.2311], ["C", 0.6667, 0.1667, 0.2311], ["C", 0.8333, 0.5, 0.2311], ["C", 0.0, 0.8333, 0.2311], ["C", 0.0, 0.3333, 0.2311], ["H", 0.1667, 0.6667, 0.2542], ["H", 0.3333, 0.0, 0.2542], ["H", 0.1667, 0.1667, 0.2542], ["H", 0.3333, 0.5, 0.2542], ["H", 0.5, 0.8333, 0.2542], ["H", 0.5, 0.3333, 0.2542], ["H", 0.6667, 0.6667, 0.2542], ["H", 0.8333, 0.0, 0.2542], ["H", 0.6667, 0.1667, 0.2542], ["H", 0.8333, 0.5, 0.2542], ["H", 0.0, 0.8333, 0.2542], ["H", 0.0, 0.3333, 0.2542], ["Ta", 0.0266, 0.473, 0.9006], ["O", 0.7328, 0.0542, 0.6695], ["O", 0.1688, 0.0988, 0.6676], ["Ta", 0.3869, 0.6277, 0.6735], ["Ta", 0.9325, 0.6062, 0.8413], ["B", 0.3634, 0.1714, 0.8144], ["O", 0.6785, 0.8069, 0.9654], ["O", 0.3026, 0.6752, 0.7037], ["O", 0.3203, 0.7863, 0.7848], ["O", 0.9522, 0.9265, 0.7375], ["Ta", 0.3817, 0.5575, 0.869], ["O", 0.5626, 0.0977, 0.9061], ["O", 0.1635, 0.6255, 0.9248], ["O", 0.4885, 0.7592, 0.8629], ["O", 0.3343, 0.9196, 0.8601], ["O", 0.1545, 0.8426, 0.9637], ["O", 0.3547, 0.1883, 0.7851], ["Ta", 0.8619, 0.8114, 0.8985], ["O", 0.8111, 0.1415, 0.7181], ["O", 0.6533, 0.0174, 0.8612], ["B", 0.8105, 0.0636, 0.6944], ["Ta", 0.0211, 0.4146, 0.7815], ["O", 0.0338, 0.022, 0.625], ["B", 0.4633, 0.8327, 0.7876], ["O", 0.5461, 0.5264, 0.8667], ["O", 0.8676, 0.0426, 0.8194], ["B", 0.3048, 0.7012, 0.9341], ["B", 0.7253, 0.7213, 0.9526], ["O", 0.8659, 0.2926, 0.7585], ["O", 0.2676, 0.0686, 0.7277], ["B", 0.6056, 0.6222, 0.7167], ["O", 0.6805, 0.5512, 0.7229], ["O", 0.042, 0.2815, 0.8047], ["B", 0.418, 0.3193, 0.7711], ["O", 0.6831, 0.2752, 0.7287], ["B", 0.1586, 0.9722, 0.6778], ["O", 0.5547, 0.9106, 0.8081], ["O", 0.4854, 0.4909, 0.966], ["O", 0.6549, 0.755, 0.7287], ["O", 0.9958, 0.2983, 0.9131], ["O", 0.7906, 0.8554, 0.8653], ["Ta", 0.5482, 0.4972, 0.8254], ["Ta", 0.3519, 0.3594, 0.9364], ["O", 0.5047, 0.7855, 0.7616], ["O", 0.0086, 0.0194, 0.9663], ["O", 0.2867, 0.9875, 0.9238], ["O", 0.8849, 0.9899, 0.6931], ["B", 0.9045, 0.9763, 0.7592], ["O", 0.4553, 0.2844, 0.8311], ["O", 0.9846, 0.5272, 0.8051], ["O", 0.2661, 0.0341, 0.8242], ["O", 0.5051, 0.032, 0.9655], ["O", 0.6918, 0.3418, 0.9635], ["B", 0.3736, 0.2081, 0.7224], ["B", 0.7805, 0.2329, 0.7336], ["O", 0.4932, 0.4484, 0.7845], ["B", 0.1668, 0.0989, 0.6382], ["O", 0.9275, 0.4616, 0.8645], ["O", 0.8474, 0.4442, 0.9213], ["O", 0.4097, 0.9488, 0.7331], ["B", 0.3027, 0.9274, 0.6419], ["B", 0.1535, 0.8941, 0.9364], ["O", 0.1502, 0.3164, 0.6253], ["O", 0.691, 0.3226, 0.6265], ["O", 0.6337, 0.7104, 0.8178], ["B", 0.6426, 0.8199, 0.7523], ["O", 0.4941, 0.5692, 0.6979], ["Ta", 0.4684, 0.1364, 0.9359], ["O", 0.4406, 0.9811, 0.6292], ["B", 0.6637, 0.9194, 0.6545], ["B", 0.2369, 0.9143, 0.8391], ["O", 0.3523, 0.1853, 0.9661], ["B", 0.665, 0.553, 0.6402], ["Ta", 0.6483, 0.3907, 0.7001], ["O", 0.181, 0.1975, 0.921], ["O", 0.9558, 0.4783, 0.9662], ["O", 0.4523, 0.2444, 0.6971], ["O", 0.6909, 0.8866, 0.6274], ["O", 0.5336, 0.5212, 0.6274], ["O", 0.263, 0.4257, 0.6687], ["O", 0.86, 0.1661, 0.9644], ["O", 0.0405, 0.8864, 0.6943], ["O", 0.1771, 0.3303, 0.9647], ["O", 0.1868, 0.5184, 0.8748], ["B", 0.9588, 0.9365, 0.7083], ["O", 0.7515, 0.5404, 0.8249], ["O", 0.0042, 0.0854, 0.776], ["Ta", 0.4823, 0.9275, 0.8825], ["O", 0.7075, 0.6979, 0.9232], ["O", 0.987, 0.4872, 0.6262], ["O", 0.269, 0.9427, 0.67], ["O", 0.8879, 0.9965, 0.913], ["O", 0.3675, 0.4948, 0.9102], ["O", 0.1639, 0.8126, 0.7385], ["Ta", 0.69, 0.892, 0.8349], ["Ta", 0.8553, 0.3232, 0.6478], ["O", 0.3534, 0.4881, 0.8313], ["O", 0.3377, 0.656, 0.632], ["O", 0.8329, 0.1719, 0.6228], ["O", 0.2997, 0.1582, 0.6247], ["O", 0.6589, 0.4993, 0.6665], ["O", 0.4076, 0.3177, 0.7414], ["O", 0.18, 0.8447, 0.6255], ["O", 0.5599, 0.81, 0.6699], ["O", 0.8042, 0.3794, 0.6821], ["O", 0.1638, 0.5351, 0.7554], ["B", 0.831, 0.4234, 0.9497], ["O", 0.7606, 0.9243, 0.766], ["Ta", 0.9975, 0.1481, 0.9376], ["Ta", 0.2909, 0.7403, 0.7431], ["B", 0.9694, 0.1321, 0.8007], ["O", 0.4818, 0.3072, 0.9198], ["O", 0.4095, 0.7963, 0.9155], ["O", 0.0115, 0.3112, 0.6664], ["O", 0.797, 0.6404, 0.6268], ["B", 0.1395, 0.3484, 0.6536], ["O", 0.0328, 0.8517, 0.9205], ["B", 0.283, 0.9524, 0.7326], ["O", 0.805, 0.6697, 0.9665], ["O", 0.3372, 0.6815, 0.9622], ["O", 0.9005, 0.6883, 0.8749], ["O", 0.1101, 0.7872, 0.8351]]}, "structure_after_r2scan": {"lattice_angstrom": [[9.228, 5.328, 0.0], [-9.228, 5.328, 0.0], [0.0, 0.0, 46.314]], "sites_fractional": [["Si", 0.9996, 0.5006, 0.5901], ["Si", 0.1667, 0.8322, 0.5904], ["Si", 0.0045, 0.0025, 0.5904], ["Si", 0.1631, 0.3303, 0.5906], ["Si", 0.3347, 0.662, 0.5963], ["Si", 0.3284, 0.1661, 0.5898], ["Si", 0.5041, 0.5024, 0.5922], ["Si", 0.6704, 0.8417, 0.5925], ["Si", 0.4876, 0.9947, 0.5933], ["Si", 0.6689, 0.329, 0.5915], ["Si", 0.8268, 0.6624, 0.5917], ["Si", 0.8317, 0.1649, 0.5891], ["C", 0.17, 0.6655, 0.5792], ["C", 0.3302, 0.0003, 0.577], ["C", 0.1658, 0.1683, 0.576], ["C", 0.3342, 0.4988, 0.5799], ["C", 0.4972, 0.8318, 0.5806], ["C", 0.5015, 0.3332, 0.5793], ["C", 0.6659, 0.6715, 0.5783], ["C", 0.8367, 0.0007, 0.5775], ["C", 0.6592, 0.159, 0.5781], ["C", 0.8321, 0.4994, 0.5775], ["C", 0.9969, 0.8294, 0.579], ["C", 0.9992, 0.3341, 0.5769], ["Si", 0.1682, 0.6663, 0.5378], ["Si", 0.3333, 0.0002, 0.5369], ["Si", 0.1663, 0.167, 0.5364], ["Si", 0.3339, 0.5004, 0.5381], ["Si", 0.499, 0.8326, 0.5385], ["Si", 0.5004, 0.3333, 0.5377], ["Si", 0.6665, 0.668, 0.5376], ["Si", 0.8341, 0.9998, 0.537], ["Si", 0.6642, 0.1645, 0.5374], ["Si", 0.833, 0.4999, 0.5372], ["Si", 0.999, 0.8321, 0.5376], ["Si", 0.0001, 0.3335, 0.5367], ["C", 0.1667, 0.5, 0.5239], ["C", 0.3333, 0.8333, 0.5239], ["C", 0.1667, 1.0, 0.5239], ["C", 0.3333, 0.3333, 0.5239], ["C", 0.5, 0.6667, 0.5239], ["C", 0.5, 0.1667, 0.5239], ["C", 0.6667, 0.5, 0.5239], ["C", 0.8333, 0.8333, 0.5239], ["C", 0.6667, 1.0, 0.5239], ["C", 0.8333, 0.3333, 0.5239], ["C", 0.0, 0.6667, 0.5239], ["C", 0.0, 0.1667, 0.5239], ["Si", 0.1667, 0.5, 0.483], ["Si", 0.3333, 0.8333, 0.483], ["Si", 0.1667, 1.0, 0.483], ["Si", 0.3333, 0.3333, 0.483], ["Si", 0.5, 0.6667, 0.483], ["Si", 0.5, 0.1667, 0.483], ["Si", 0.6667, 0.5, 0.483], ["Si", 0.8333, 0.8333, 0.483], ["Si", 0.6667, 1.0, 0.483], ["Si", 0.8333, 0.3333, 0.483], ["Si", 0.0, 0.6667, 0.483], ["Si", 0.0, 0.1667, 0.483], ["C", 0.1667, 0.6667, 0.4694], ["C", 0.3333, 0.0, 0.4694], ["C", 0.1667, 0.1667, 0.4694], ["C", 0.3333, 0.5, 0.4694], ["C", 0.5, 0.8333, 0.4694], ["C", 0.5, 0.3333, 0.4694], ["C", 0.6667, 0.6667, 0.4694], ["C", 0.8333, 0.0, 0.4694], ["C", 0.6667, 0.1667, 0.4694], ["C", 0.8333, 0.5, 0.4694], ["C", 0.0, 0.8333, 0.4694], ["C", 0.0, 0.3333, 0.4694], ["Si", 0.1667, 0.6667, 0.4286], ["Si", 0.3333, 0.0, 0.4286], ["Si", 0.1667, 0.1667, 0.4286], ["Si", 0.3333, 0.5, 0.4286], ["Si", 0.5, 0.8333, 0.4286], ["Si", 0.5, 0.3333, 0.4286], ["Si", 0.6667, 0.6667, 0.4286], ["Si", 0.8333, 0.0, 0.4286], ["Si", 0.6667, 0.1667, 0.4286], ["Si", 0.8333, 0.5, 0.4286], ["Si", 0.0, 0.8333, 0.4286], ["Si", 0.0, 0.3333, 0.4286], ["C", 1.0, 0.5, 0.4151], ["C", 0.1667, 0.8333, 0.4151], ["C", 0.0, 0.0, 0.4151], ["C", 0.1667, 0.3333, 0.4151], ["C", 0.3333, 0.6667, 0.4151], ["C", 0.3333, 0.1667, 0.4151], ["C", 0.5, 0.5, 0.4151], ["C", 0.6667, 0.8333, 0.4151], ["C", 0.5, 1.0, 0.4151], ["C", 0.6667, 0.3333, 0.4151], ["C", 0.8333, 0.6667, 0.4151], ["C", 0.8333, 0.1667, 0.4151], ["Si", 1.0, 0.5, 0.3742], ["Si", 0.1667, 0.8333, 0.3742], ["Si", 0.0, 0.0, 0.3742], ["Si", 0.1667, 0.3333, 0.3742], ["Si", 0.3333, 0.6667, 0.3742], ["Si", 0.3333, 0.1667, 0.3742], ["Si", 0.5, 0.5, 0.3742], ["Si", 0.6667, 0.8333, 0.3742], ["Si", 0.5, 1.0, 0.3742], ["Si", 0.6667, 0.3333, 0.3742], ["Si", 0.8333, 0.6667, 0.3742], ["Si", 0.8333, 0.1667, 0.3742], ["C", 0.1667, 0.6667, 0.3606], ["C", 0.3333, 0.0, 0.3606], ["C", 0.1667, 0.1667, 0.3606], ["C", 0.3333, 0.5, 0.3606], ["C", 0.5, 0.8333, 0.3606], ["C", 0.5, 0.3333, 0.3606], ["C", 0.6667, 0.6667, 0.3606], ["C", 0.8333, 0.0, 0.3606], ["C", 0.6667, 0.1667, 0.3606], ["C", 0.8333, 0.5, 0.3606], ["C", 0.0, 0.8333, 0.3606], ["C", 0.0, 0.3333, 0.3606], ["H", 0.1667, 0.6667, 0.3375], ["H", 0.3333, 0.0, 0.3375], ["H", 0.1667, 0.1667, 0.3375], ["H", 0.3333, 0.5, 0.3375], ["H", 0.5, 0.8333, 0.3375], ["H", 0.5, 0.3333, 0.3375], ["H", 0.6667, 0.6667, 0.3375], ["H", 0.8333, 0.0, 0.3375], ["H", 0.6667, 0.1667, 0.3375], ["H", 0.8333, 0.5, 0.3375], ["H", 0.0, 0.8333, 0.3375], ["H", 0.0, 0.3333, 0.3375], ["Si", 0.9938, 0.4966, 0.0008], ["Si", 0.1637, 0.8337, 0.9993], ["Si", 0.0018, 0.0015, 0.0012], ["Si", 0.1687, 0.3339, 0.0001], ["Si", 0.3323, 0.6678, 0.9978], ["Si", 0.3352, 0.1674, 0.0012], ["Si", 0.4975, 0.4979, 0.001], ["Si", 0.6684, 0.8289, 0.0004], ["Si", 0.5019, 0.004, 0.0003], ["Si", 0.6715, 0.335, 0.0002], ["Si", 0.8286, 0.6668, 0.0019], ["Si", 0.8381, 0.1648, 0.9992], ["C", 0.1649, 0.6661, 0.0118], ["C", 0.3321, 0.9985, 0.0136], ["C", 0.1691, 0.1681, 0.0143], ["C", 0.3325, 0.5026, 0.0132], ["C", 0.5008, 0.8341, 0.0117], ["C", 0.5033, 0.3333, 0.0137], ["C", 0.6625, 0.6635, 0.0152], ["C", 0.8326, 0.9977, 0.0138], ["C", 0.6712, 0.168, 0.0131], ["C", 0.8319, 0.5019, 0.0145], ["C", 0.999, 0.833, 0.0137], ["C", 0.0015, 0.3333, 0.0134], ["Si", 0.1665, 0.6664, 0.0536], ["Si", 0.3327, 0.9994, 0.0543], ["Si", 0.1671, 0.167, 0.0546], ["Si", 0.3328, 0.5008, 0.0541], ["Si", 0.5001, 0.8332, 0.0536], ["Si", 0.5011, 0.3335, 0.0544], ["Si", 0.6655, 0.6658, 0.055], ["Si", 0.8329, 0.9995, 0.0543], ["Si", 0.6679, 0.167, 0.0541], ["Si", 0.8325, 0.5001, 0.0548], ["Si", 0.9999, 0.8332, 0.0544], ["Si", 0.0004, 0.3331, 0.0542], ["C", 0.1667, 0.5, 0.0678], ["C", 0.3333, 0.8333, 0.0678], ["C", 0.1667, 1.0, 0.0678], ["C", 0.3333, 0.3333, 0.0678], ["C", 0.5, 0.6667, 0.0678], ["C", 0.5, 0.1667, 0.0678], ["C", 0.6667, 0.5, 0.0678], ["C", 0.8333, 0.8333, 0.0678], ["C", 0.6667, 1.0, 0.0678], ["C", 0.8333, 0.3333, 0.0678], ["C", 0.0, 0.6667, 0.0678], ["C", 0.0, 0.1667, 0.0678], ["Si", 0.1667, 0.5, 0.1087], ["Si", 0.3333, 0.8333, 0.1087], ["Si", 0.1667, 1.0, 0.1087], ["Si", 0.3333, 0.3333, 0.1087], ["Si", 0.5, 0.6667, 0.1087], ["Si", 0.5, 0.1667, 0.1087], ["Si", 0.6667, 0.5, 0.1087], ["Si", 0.8333, 0.8333, 0.1087], ["Si", 0.6667, 1.0, 0.1087], ["Si", 0.8333, 0.3333, 0.1087], ["Si", 0.0, 0.6667, 0.1087], ["Si", 0.0, 0.1667, 0.1087], ["C", 0.1667, 0.6667, 0.1223], ["C", 0.3333, 0.0, 0.1223], ["C", 0.1667, 0.1667, 0.1223], ["C", 0.3333, 0.5, 0.1223], ["C", 0.5, 0.8333, 0.1223], ["C", 0.5, 0.3333, 0.1223], ["C", 0.6667, 0.6667, 0.1223], ["C", 0.8333, 0.0, 0.1223], ["C", 0.6667, 0.1667, 0.1223], ["C", 0.8333, 0.5, 0.1223], ["C", 0.0, 0.8333, 0.1223], ["C", 0.0, 0.3333, 0.1223], ["Si", 0.1667, 0.6667, 0.1631], ["Si", 0.3333, 0.0, 0.1631], ["Si", 0.1667, 0.1667, 0.1631], ["Si", 0.3333, 0.5, 0.1631], ["Si", 0.5, 0.8333, 0.1631], ["Si", 0.5, 0.3333, 0.1631], ["Si", 0.6667, 0.6667, 0.1631], ["Si", 0.8333, 0.0, 0.1631], ["Si", 0.6667, 0.1667, 0.1631], ["Si", 0.8333, 0.5, 0.1631], ["Si", 0.0, 0.8333, 0.1631], ["Si", 0.0, 0.3333, 0.1631], ["C", 1.0, 0.5, 0.1766], ["C", 0.1667, 0.8333, 0.1766], ["C", 0.0, 0.0, 0.1766], ["C", 0.1667, 0.3333, 0.1766], ["C", 0.3333, 0.6667, 0.1766], ["C", 0.3333, 0.1667, 0.1766], ["C", 0.5, 0.5, 0.1766], ["C", 0.6667, 0.8333, 0.1766], ["C", 0.5, 1.0, 0.1766], ["C", 0.6667, 0.3333, 0.1766], ["C", 0.8333, 0.6667, 0.1766], ["C", 0.8333, 0.1667, 0.1766], ["Si", 1.0, 0.5, 0.2175], ["Si", 0.1667, 0.8333, 0.2175], ["Si", 0.0, 0.0, 0.2175], ["Si", 0.1667, 0.3333, 0.2175], ["Si", 0.3333, 0.6667, 0.2175], ["Si", 0.3333, 0.1667, 0.2175], ["Si", 0.5, 0.5, 0.2175], ["Si", 0.6667, 0.8333, 0.2175], ["Si", 0.5, 1.0, 0.2175], ["Si", 0.6667, 0.3333, 0.2175], ["Si", 0.8333, 0.6667, 0.2175], ["Si", 0.8333, 0.1667, 0.2175], ["C", 0.1667, 0.6667, 0.2311], ["C", 0.3333, 0.0, 0.2311], ["C", 0.1667, 0.1667, 0.2311], ["C", 0.3333, 0.5, 0.2311], ["C", 0.5, 0.8333, 0.2311], ["C", 0.5, 0.3333, 0.2311], ["C", 0.6667, 0.6667, 0.2311], ["C", 0.8333, 0.0, 0.2311], ["C", 0.6667, 0.1667, 0.2311], ["C", 0.8333, 0.5, 0.2311], ["C", 0.0, 0.8333, 0.2311], ["C", 0.0, 0.3333, 0.2311], ["H", 0.1667, 0.6667, 0.2542], ["H", 0.3333, 0.0, 0.2542], ["H", 0.1667, 0.1667, 0.2542], ["H", 0.3333, 0.5, 0.2542], ["H", 0.5, 0.8333, 0.2542], ["H", 0.5, 0.3333, 0.2542], ["H", 0.6667, 0.6667, 0.2542], ["H", 0.8333, 0.0, 0.2542], ["H", 0.6667, 0.1667, 0.2542], ["H", 0.8333, 0.5, 0.2542], ["H", 0.0, 0.8333, 0.2542], ["H", 0.0, 0.3333, 0.2542], ["Ta", 0.0231, 0.4652, 0.9005], ["O", 0.7355, 0.035, 0.6704], ["O", 0.1711, 0.0867, 0.6679], ["Ta", 0.3917, 0.6148, 0.6734], ["Ta", 0.9328, 0.5956, 0.8413], ["B", 0.3722, 0.1585, 0.8135], ["O", 0.6786, 0.8036, 0.9653], ["O", 0.3109, 0.6656, 0.704], ["O", 0.3303, 0.774, 0.7852], ["O", 0.965, 0.9185, 0.7381], ["Ta", 0.376, 0.5462, 0.8683], ["O", 0.5579, 0.0881, 0.9059], ["O", 0.1625, 0.618, 0.9244], ["O", 0.4859, 0.7478, 0.8622], ["O", 0.3326, 0.9071, 0.8603], ["O", 0.1567, 0.8358, 0.9642], ["O", 0.3723, 0.1758, 0.7838], ["Ta", 0.8629, 0.8019, 0.899], ["O", 0.8194, 0.1353, 0.7177], ["O", 0.6542, 0.0047, 0.8621], ["B", 0.817, 0.0524, 0.6947], ["Ta", 0.0239, 0.4019, 0.782], ["O", 0.0351, 0.0192, 0.6253], ["B", 0.4745, 0.8258, 0.7872], ["O", 0.5419, 0.514, 0.8666], ["O", 0.8709, 0.0282, 0.8202], ["B", 0.3031, 0.6925, 0.9343], ["B", 0.7245, 0.7167, 0.9528], ["O", 0.8708, 0.2828, 0.7584], ["O", 0.2781, 0.0575, 0.7268], ["B", 0.6131, 0.6165, 0.7165], ["O", 0.6913, 0.5493, 0.7229], ["O", 0.0434, 0.2676, 0.805], ["B", 0.4334, 0.3078, 0.7704], ["O", 0.6898, 0.2682, 0.7281], ["B", 0.1639, 0.9615, 0.6779], ["O", 0.5668, 0.9096, 0.8072], ["O", 0.4844, 0.4876, 0.9659], ["O", 0.6632, 0.752, 0.7274], ["O", 0.9971, 0.2932, 0.9129], ["O", 0.7887, 0.8401, 0.8654], ["Ta", 0.5475, 0.4856, 0.8257], ["Ta", 0.3509, 0.3541, 0.9367], ["O", 0.5154, 0.7784, 0.7612], ["O", 0.0088, 0.0138, 0.9664], ["O", 0.2829, 0.9789, 0.9237], ["O", 0.8958, 0.983, 0.6941], ["B", 0.9155, 0.9664, 0.7599], ["O", 0.4569, 0.2721, 0.8307], ["O", 0.9835, 0.5122, 0.8055], ["O", 0.2744, 0.0204, 0.8226], ["O", 0.5031, 0.0276, 0.9654], ["O", 0.6926, 0.3401, 0.9636], ["B", 0.3862, 0.1953, 0.7211], ["B", 0.7873, 0.2256, 0.7332], ["O", 0.4977, 0.436, 0.7841], ["B", 0.1684, 0.0921, 0.6385], ["O", 0.9221, 0.4479, 0.8643], ["O", 0.8478, 0.4409, 0.9214], ["O", 0.4184, 0.9375, 0.7338], ["B", 0.3071, 0.9221, 0.6416], ["B", 0.1522, 0.884, 0.937], ["O", 0.1502, 0.3132, 0.6254], ["O", 0.6957, 0.3276, 0.6263], ["O", 0.6285, 0.6981, 0.8179], ["B", 0.6529, 0.8154, 0.7514], ["O", 0.4956, 0.5556, 0.699], ["Ta", 0.4647, 0.1288, 0.9358], ["O", 0.4444, 0.978, 0.629], ["B", 0.6699, 0.9048, 0.6548], ["B", 0.2389, 0.9012, 0.8384], ["O", 0.3505, 0.1799, 0.9659], ["B", 0.6656, 0.5481, 0.6403], ["Ta", 0.6519, 0.3852, 0.7002], ["O", 0.1801, 0.1901, 0.9212], ["O", 0.9559, 0.4772, 0.9664], ["O", 0.4596, 0.2308, 0.6953], ["O", 0.6942, 0.8811, 0.627], ["O", 0.5333, 0.5162, 0.6277], ["O", 0.2649, 0.4135, 0.6691], ["O", 0.8602, 0.1617, 0.9643], ["O", 0.047, 0.8745, 0.6946], ["O", 0.1758, 0.3258, 0.9646], ["O", 0.1846, 0.5131, 0.8739], ["B", 0.9676, 0.9267, 0.7089], ["O", 0.7516, 0.5323, 0.8252], ["O", 0.0135, 0.0693, 0.7779], ["Ta", 0.4809, 0.9167, 0.8827], ["O", 0.7068, 0.6915, 0.9234], ["O", 0.9938, 0.4927, 0.6259], ["O", 0.2747, 0.9337, 0.67], ["O", 0.8905, 0.9884, 0.9128], ["O", 0.3625, 0.486, 0.9098], ["O", 0.1724, 0.8011, 0.7384], ["Ta", 0.6899, 0.8803, 0.8355], ["Ta", 0.8613, 0.3309, 0.6471], ["O", 0.3512, 0.4746, 0.8308], ["O", 0.3394, 0.6504, 0.6322], ["O", 0.8309, 0.1724, 0.6238], ["O", 0.3008, 0.1544, 0.6248], ["O", 0.6595, 0.4947, 0.6668], ["O", 0.4293, 0.3071, 0.7403], ["O", 0.1833, 0.8426, 0.6255], ["O", 0.5704, 0.7898, 0.6698], ["O", 0.8091, 0.379, 0.682], ["O", 0.1705, 0.5243, 0.7568], ["B", 0.8312, 0.4214, 0.9501], ["O", 0.771, 0.9183, 0.7654], ["Ta", 0.9971, 0.1409, 0.9378], ["Ta", 0.2972, 0.7267, 0.7435], ["B", 0.9736, 0.118, 0.8017], ["O", 0.4793, 0.3005, 0.9197], ["O", 0.4097, 0.7863, 0.9157], ["O", 0.0144, 0.3142, 0.6662], ["O", 0.7966, 0.6373, 0.6268], ["B", 0.1408, 0.3444, 0.6536], ["O", 0.029, 0.8385, 0.9219], ["B", 0.2926, 0.9411, 0.7326], ["O", 0.8041, 0.6653, 0.9667], ["O", 0.334, 0.6741, 0.9624], ["O", 0.9079, 0.6823, 0.8751], ["O", 0.1117, 0.7754, 0.8342]]}, "definitions": "The barrier for holes is the channel's valence edge less the insulator's, and that for electrons is the insulator's conduction edge less the channel's. By our own rule, the glass's valence edge passes over one filled level for every 20 anions, which in oxides usually puts it 0.2 to 0.7 eV under the highest, and with nitrogen can put it further. Its conduction edge passes over up to as many empty levels that are spread over fewer than ten atoms.", "notes_on_the_results": {"known_limit": "Against 12 measured cases on GaN and SiC, ten of this method's conduction edges were within about 0.8 eV, as often high as low. MgO's was about 3 eV too low, and that of an oxide of Al and Ti 1.5 eV too high. So a change in the barrier for electrons between insulators was no better than predicting none. "}, "run_times": ["r²SCAN and HSE06 on the channel's crystal (8 atoms): 8 s on 16 vCPUs (Intel Xeon).", "melt, quench and vibrations of the glass with PET-MAD, 6 runs (116 atoms): 1,143 to 2,749 s each on 4 vCPUs (AMD EPYC, Intel Xeon).", "r²SCAN relaxation of the glass in the DFT code, 6 runs (116 atoms): 215 to 746 s each on 16 vCPUs (AMD EPYC, Intel Xeon).", "levels of the glass in the DFT code, once with HSE06 and twice with dielectric-dependent PBE0, 6 runs (116 atoms): 225 to 488 s each on 16 vCPUs (AMD EPYC, Intel Xeon).", "melt and quench of the insulator on the channel with PET-MAD, 10 runs (290 atoms): 1,222 to 2,003 s each on 16 vCPUs (AMD EPYC).", "r²SCAN relaxation of the stack in the DFT code, 10 runs (386 atoms): 206 to 440 s each on 16 vCPUs (AMD EPYC, Intel Xeon)."]}